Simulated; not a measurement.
{"formula": "Mg(H2PO2)2·6H2O", "space_group": "P4_2/nmc", "property": "band gap", "method": {"name": "HSE06, without phonons or spin–orbit coupling, but for the values that name the coupling", "program": "dft", "known_error": "In our tests on crystals of molecules or rare-gas atoms, HSE06's gap was 2 to 4.6 eV narrower than our G₀W₀'s and 3.8 narrower than one measured band gap, though 0.3 above one edge of absorption."}, "values": {"band_gap_eV": 7.31, "gap_type": "indirect", "valence_top_at": "M", "conduction_bottom_at": "Γ", "least_direct_gap_eV": 7.42, "least_direct_gap_at": "Γ", "band_gap_with_spin_orbit_eV": 7.31}, "structure": {"origin_choice": 2, "cell": {"a": 7.128, "c": 10.392}, "sites": [["Mg", "2a", 0.75, 0.25, 0.75], ["H", "8g", 0.25, 0.0942, 0.5767], ["H", "8g", 0.25, 0.6373, 0], ["H", "16h", 0.064, 0.0439, 0.8069], ["P", "4d", 0.25, 0.25, 0.4938], ["O", "4c", 0.75, 0.25, 0.5542], ["O", "8f", 0.0456, 0.9544, 0.25], ["O", "8g", 0.25, 0.0695, 0.9155]], "relaxed_in": "r²SCAN+rVV10", "starting_structure": "a measured one from the Crystallography Open Database"}, "ground_state": {"method": "r²SCAN+rVV10", "program": "dft", "energy_above_hull_meV_per_atom": 34, "band_gap_eV": 6.08, "magnetic_order": "none"}, "notes_on_the_results": {"notes": ["Spin–orbit coupling doesn't change the gap in r²SCAN on this structure, and so is taken not to change HSE06's."]}, "run_times": {"this_property": ["HSE06 single point with band energies (58 atoms, 18 k-points, bands at 4 k-points): 28 s on 16 vCPUs (AMD EPYC).", "r²SCAN single point (58 atoms, 36 k-points): 17 s on 4 vCPUs (AMD EPYC).", "r²SCAN single point (58 atoms, 72 k-points): 9 s on 16 vCPUs (AMD EPYC).", "r²SCAN single point with band energies, 2 runs (58 atoms, 36 k-points): 8 s (bands at 6 k-points) and 13 s (bands at 29 k-points) on 16 vCPUs (AMD EPYC).", "r²SCAN+SOC single point with band energies (58 atoms, 36 k-points, with a search for the band edges over many further k-points): 20 s on 16 vCPUs (AMD EPYC).", "Together these used 22 vCPU-minutes.", "Of these, the runs added for a study of the band edges with spin–orbit coupling (methods run: r²SCAN, r²SCAN+SOC) used 14 vCPU-minutes.", "A calculation may also rest on runs that weren't added for it."]}}